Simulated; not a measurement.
{"formula": "TaNbPt2Ga2", "space_group": "Pm", "property": "spin–orbit splittings at the band edges", "method": {"name": "r²SCAN with spin–orbit coupling", "program": "dft", "known_error": "In our tests on 11 semiconductors with no atom heavier than tellurium, r²SCAN's split-off energies were typically 5% under the measured ones (in Carrier and Wei, arXiv:cond-mat/0403409), while its gaps are usually too narrow, and its spin splittings have had only one test against measurement (Sakano et al., arXiv:1205.3005)."}, "notes": ["The bands, and so the gap, were made self-consistent with spin–orbit coupling, with no atom moved.", "Coordinates of k are in the reciprocal axes of the conventional cell.", "The remaining notes are on the crystal's structure and ground state.", "In an intermetallic compound, boride, carbide or silicide of a transition metal, the gap in r²SCAN can be too wide as well as too narrow.", "With spin–orbit coupling a gap in r²SCAN is usually too narrow, so it needn't be nearer the real one than the gap without."], "caution": "The crystal's structure or ground state is in some doubt; see the notes after the results.", "structure": {"cell": {"a": 8.517, "b": 4.259, "c": 12.776, "beta": 109.47}, "sites": [["Ta", "1a", 0, 0, 0], ["Ta", "1a", 0.2501, 0, 0.5001], ["Ta", "1a", 0.5, 0, 1], ["Ta", "1b", 0.125, 0.5, 0.75], ["Nb", "1a", 0.7499, 0, 0.5], ["Nb", "1b", 0.3751, 0.5, 0.25], ["Nb", "1b", 0.625, 0.5, 0.75], ["Nb", "1b", 0.875, 0.5, 0.25], ["Pt", "1a", 0.1876, 0, 0.875], ["Pt", "1a", 0.4369, 0, 0.3754], ["Pt", "1a", 0.6878, 0, 0.8757], ["Pt", "1a", 0.9385, 0, 0.3754], ["Pt", "1b", 0.0622, 0.5, 0.1241], ["Pt", "1b", 0.3116, 0.5, 0.6248], ["Pt", "1b", 0.562, 0.5, 0.1241], ["Pt", "1b", 0.8136, 0.5, 0.6255], ["Ga", "1a", 0.1248, 0, 0.2497], ["Ga", "1a", 0.375, 0, 0.75], ["Ga", "1a", 0.625, 0, 0.2499], ["Ga", "1a", 0.8752, 0, 0.7503], ["Ga", "1b", 0.2499, 0.5, 0.9997], ["Ga", "1b", 0.5, 0.5, 0.5002], ["Ga", "1b", 0.75, 0.5, 0.9999], ["Ga", "1b", 1.0001, 0.5, 0.5001]], "relaxed_in": "r²SCAN", "starting_structure": "a calculated one from the Open Quantum Materials Database"}, "values": {"r²SCAN_gap_without_the_coupling_eV": 0.89, "r²SCAN_gap_with_the_coupling_eV": 0.79, "valence_top_at": "zone-boundary point k = (0, 0.5, 0.5)", "conduction_bottom_at": "zone-boundary point k = (0, 0.5, 0.5)", "valence_spin_splitting_meV": 0, "valence_spin_splitting_coefficient_α_eV_Å": 0.11, "conduction_spin_splitting_meV": 0, "conduction_spin_splitting_coefficient_α_eV_Å": 0.09}, "ground_state": {"method": "r²SCAN", "program": "dft", "energy_above_hull_meV_per_atom": 0, "magnetic_order": "none"}, "notes_on_the_results": {"notes": ["Without the coupling, the valence edge at the zone-boundary point k = (0, 0.5, 0) has three levels within 51 meV. With it, the second pair of levels there lies 16 meV lower than the first, and the third 147 meV lower. The closest fit to one threefold level has a split-off energy of 134 meV. That doesn't count as a value, since without the coupling another level lies only 35 meV beyond them, and may be among those pairs.", "Without the coupling, the conduction edge isn't a threefold level that lies clear of the other bands, so it gets no split-off energy.", "Spins at the valence edge: the band's two branches lie within 1 meV of each other. Near the zone-boundary point k = (0, 0.5, 0.5) they part by 2αk, with a linear coefficient α of 0.11 eV Å along [1 0 0], 0.07 along [0 1 0], and next to nothing at right angles to both. The spins turn the opposite way to k as k goes round the point, in Dresselhaus's pattern. Their component along any one axis makes up at most 51% of their squared length, with each direction of k weighted by its splitting squared. Rashba's pattern makes up 0% of the spins' squared length, with the same weights.", "Spins at the conduction edge: the band's two branches lie within 1 meV of each other. Near the zone-boundary point k = (0, 0.5, 0.5) they part by 2αk, with a linear coefficient α of 0.09 eV Å roughly across [2 0 3] and next to nothing along it. The spins turn the opposite way to k as k goes round the point, in Dresselhaus's pattern. Their component along any one axis makes up at most 54% of their squared length, with each direction of k weighted by its splitting squared. Rashba's pattern makes up 0% of the spins' squared length, with the same weights.", "The remaining notes are on the crystal's structure and ground state.", "The ground state's band edges weren't searched for again with spin–orbit coupling, so its gap with that may be too wide."]}, "run_times": {"this_property": ["r²SCAN+SOC single point with band energies (24 atoms, 48 k-points, with a search for the band edges over many further k-points): 2.2 min on 16 vCPUs (AMD EPYC)."]}}